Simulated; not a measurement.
{"material": "amorphous SiO₂/largely crystalline HfO₂ with an oxide layer of 75% Nb and 25% Ga", "family": "dipole layers between amorphous silica and largely crystalline hafnia", "design": {"dopant": "Ga", "codopant": "Nb", "share": 75}, "added_cations_1e14_per_cm2": {"Ga": 1.81, "Nb": 5.44}, "method": "Learned potentials made this structure. NEP89 quenched the two films, and PET-MAD relaxed them, and then, with every mass set to 25 u, melted the middle of the stack at 5000 K, held it at 3200 K for 4.5 ps, cooled it to 1400 K in 9 ps and then to 100 K, and relaxed it. r²SCAN at 500 eV (PAW, Γ point, dipole correction) then relaxed it for up to 12 steps, towards 0.12 eV/Å. Atoms tagged 0 stayed where the potentials put them, and those tagged 2 moved as one body. The undoped stacks' and crystalline oxides' values were calculated beforehand in the DFT code, with the same PAW files. A threshold shift is the vacuum step of a blank, which is the same stack with a layer of HfO₂, less this stack's.", "check_against_measurements": "This method missed its check: for six elements, differences between mean shifts were 0.32 V off, where 0.25 was allowed and predicting no change gives 0.44. That supports a large change's direction, and not its size. The other quantities are unchecked. No measured shift was compared for Ga. No measured shift was compared for Nb.", "limits": "There is no silicon channel, gate metal or fixed charge, and the layer was put at the interface by hand. The potentials have no explicit long-range electrostatics. PET-MAD's energies favour large dipoles more than r²SCAN's do, so it probably exaggerates differences between layers. The slab's free faces can set its gap. The melt's height is fixed by an assumed volume for each oxide, which the added thickness mostly repeats.", "note": "This is one small glass. Its step scatters from glass to glass by 0.6 to 1.2 V, depending on the layer, so only the mean of many is a prediction. A state's shares are as the DFT code divides it among the atoms, and another division would give other shares.", "zero_of_the_shifts": "The blank only adds HfO₂ to HfO₂, which should shift nothing, yet its vacuum step lies 0.26 ± 0.05 V from that of the stack with no layer, for an unknown cause. So the zero of these shifts is unsure by about that much, and those from the blank were mostly more negative than the measured ones. This layer's mean shift is negative from the blank and positive from the stack with no layer, so the calculation doesn't show which way it moves a threshold.", "threshold_shift_of_all_cells_V": {"mean": -0.053, "standard_error": 0.064, "cells": 125, "mean_from_the_stack_with_no_layer": 0.201}, "r2SCAN": {"vacuum_step_hafnia_less_silica_eV": -3.359, "slab_gap_eV": 2.296, "highest_filled_state_shares": {"O": 0.95, "Si": 0.04, "Hf": 0.0, "Nb": 0.0, "Ga": 0.01}, "lowest_empty_state_shares": {"O": 0.32, "Si": 0.01, "Hf": 0.06, "Nb": 0.61, "Ga": 0.0}, "threshold_shift_V": 1.766, "largest_force_left_eV_per_angstrom": 0.102, "dopants": {"Ga": {"effective_coordination_number": 3.92, "oxygen_bond_angstrom": 1.848, "share_of_its_oxygens_on_Si": 1.0, "share_of_its_oxygens_on_Hf": 0.12}, "Nb": {"effective_coordination_number": 5.03, "oxygen_bond_angstrom": 1.943, "share_of_its_oxygens_on_Si": 0.34, "share_of_its_oxygens_on_Hf": 0.59}}, "Si_O_Si_bridges": 37, "oxygens_on_one_Si": 22, "O_O_bonds": 0}, "structure_from_the_learned_potentials": {"cell_angstrom": [10.5, 10.5, 29.0], "elements": "O O O Si O Si O Si O O O Si Si O Si O Si O O Si O O O Si Si O O O Si Si O Si O Si O Si O Si O Si O O Si O Si O O O O Si O O O O O O O O O O Si O Si O Si O O O O O Si O O O O O Hf O Hf Hf Hf Hf O O O O Hf O O Hf O O Hf O O Hf O O Hf O O O Hf O O O O Hf O Hf Hf O O O Hf O Hf O Hf O Hf O O Hf O O O O O O O O O O Hf Hf O Hf O Hf O O Hf O Nb O O Ga O O O O Nb O O O O Nb Ga O Nb O O O Nb O O Nb O O", "tags": "00010110010111000001011011011100011010101001101101001010110000110101000111112111221121212222221222112111212122122211121211122221211211212212211211111111111111111111111111", "positions_angstrom": [[5.747, 2.725, 7.427], [1.735, 3.892, 5.458], [0.318, 4.396, 7.605], [6.451, 2.837, 8.902], [6.294, 5.914, 7.287], [4.803, 4.973, 12.848], [1.636, 4.216, 10.096], [0.259, 4.372, 5.977], [9.318, 0.576, 5.197], [7.971, 9.25, 10.293], [5.131, 6.697, 5.191], [2.187, 2.27, 13.175], [0.647, 5.066, 9.054], [7.602, 1.841, 12.003], [8.843, 1.992, 5.857], [10.344, 5.91, 5.574], [7.461, 5.685, 8.389], [9.013, 8.357, 5.836], [1.593, 8.544, 7.561], [5.657, 9.674, 12.602], [6.5, 4.325, 5.236], [2.343, 9.364, 16.376], [3.197, 1.731, 12.087], [5.953, 2.95, 5.838], [1.521, 7.92, 9.088], [7.116, 6.692, 9.689], [3.918, 0.04, 8.423], [9.827, 5.446, 9.9], [9.181, 4.184, 14.846], [6.73, 8.164, 10.301], [9.634, 3.344, 5.367], [9.035, 6.769, 6.038], [1.346, 0.962, 8.229], [2.033, 4.885, 11.526], [5.621, 8.883, 9.402], [6.416, 5.857, 5.658], [0.293, 8.18, 10.098], [2.049, 9.017, 6.078], [7.282, 1.48, 9.33], [10.226, 0.905, 8.26], [8.679, 6.866, 12.375], [4.352, 7.884, 7.53], [3.193, 3.701, 6.186], [1.594, 6.343, 8.738], [7.554, 6.436, 13.445], [0.735, 9.336, 5.221], [2.957, 8.435, 9.708], [6.136, 5.879, 12.792], [9.304, 1.963, 7.426], [4.17, 8.947, 8.756], [8.743, 6.346, 7.611], [9.842, 10.011, 7.533], [1.187, 6.173, 11.966], [4.4, 3.028, 5.273], [6.159, 8.306, 11.838], [3.531, 5.275, 6.667], [5.344, 3.033, 10.049], [3.661, 5.179, 11.7], [7.236, 1.981, 5.522], [2.794, 10.474, 6.186], [9.833, 9.723, 5.933], [7.792, 6.409, 5.083], [10.38, 0.071, 13.695], [1.082, 1.145, 13.532], [3.943, 6.858, 6.294], [9.846, 0.998, 9.823], [7.516, 4.09, 8.706], [8.018, 5.196, 14.41], [2.828, 7.73, 5.48], [3.059, 2.506, 7.308], [2.815, 0.906, 7.538], [5.545, 0.333, 11.475], [7.81, 4.822, 18.973], [1.041, 7.728, 17.959], [5.802, 0.153, 19.791], [0.722, 10.324, 18.208], [0.444, 5.532, 23.486], [6.762, 2.258, 14.92], [4.9, 3.024, 15.07], [0.393, 1.115, 19.814], [2.195, 8.196, 22.382], [7.443, 5.533, 23.486], [1.653, 3.787, 12.739], [9.191, 0.067, 20.005], [7.445, 6.785, 21.903], [0.366, 2.499, 18.224], [9.193, 8.196, 22.385], [2.14, 8.014, 20.237], [7.442, 4.061, 22.099], [5.691, 2.945, 22.389], [0.443, 9.311, 22.099], [9.192, 4.385, 23.914], [7.445, 0.28, 23.492], [7.441, 1.534, 21.911], [6.756, 10.256, 13.683], [0.444, 0.279, 23.493], [5.698, 9.633, 23.914], [2.194, 4.382, 23.916], [2.061, 4.817, 14.864], [7.516, 2.389, 18.268], [7.446, 9.314, 22.095], [5.758, 7.956, 20.192], [5.885, 3.755, 18.489], [5.725, 2.631, 20.282], [5.688, 1.577, 23.865], [5.522, 4.045, 16.628], [2.192, 6.825, 23.854], [0.534, 6.726, 19.642], [5.693, 6.828, 23.856], [3.942, 5.532, 23.485], [3.975, 1.384, 19.801], [3.94, 4.059, 22.096], [9.191, 9.631, 23.917], [9.195, 1.575, 23.865], [5.58, 9.19, 18.385], [9.171, 7.413, 20.065], [4.089, 9.857, 15.371], [2.191, 1.572, 23.867], [7.34, 6.619, 19.725], [5.691, 4.387, 23.911], [1.977, 3.825, 18.535], [2.344, 5.471, 19.66], [4.078, 5.086, 14.321], [2.191, 2.942, 22.391], [0.443, 6.784, 21.901], [3.944, 6.785, 21.901], [2.196, 9.63, 23.912], [4.487, 1.176, 15.655], [9.196, 6.826, 23.858], [9.22, 2.652, 20.218], [2.119, 2.606, 20.262], [0.443, 1.532, 21.909], [5.438, 5.457, 19.507], [0.562, 9.172, 14.227], [9.191, 2.944, 22.39], [3.918, 6.69, 19.831], [3.94, 1.533, 21.909], [5.696, 8.196, 22.382], [2.331, 4.496, 16.756], [3.946, 0.28, 23.492], [3.948, 9.312, 22.098], [7.015, 7.385, 17.856], [7.58, 1.14, 19.88], [0.443, 4.059, 22.099], [9.174, 3.562, 18.289], [3.887, 7.939, 18.323], [9.172, 2.868, 13.955], [4.901, 2.059, 11.504], [4.321, 9.391, 13.493], [8.967, 3.845, 16.487], [3.889, 10.458, 18.21], [7.271, 7.605, 14.616], [7.597, 8.413, 16.329], [7.377, 9.898, 17.518], [9.268, 0.379, 14.872], [0.007, 4.968, 18.788], [2.783, 2.801, 14.623], [7.914, 1.361, 13.843], [10.101, 6.781, 11.163], [2.27, 0.1, 20.104], [2.233, 9.356, 18.56], [5.218, 3.362, 12.943], [9.437, 8.081, 16.303], [1.777, 6.869, 15.218], [0.852, 8.234, 15.853], [5.483, 8.871, 16.304], [3.906, 2.93, 18.495], [8.246, 0.573, 10.701], [0.116, 4.859, 14.848], [9.417, 0.102, 12.392]]}, "structure_after_r2SCAN": {"cell_angstrom": [10.5, 10.5, 29.0], "elements": "O O O Si O Si O Si O O O Si Si O Si O Si O O Si O O O Si Si O O O Si Si O Si O Si O Si O Si O Si O O Si O Si O O O O Si O O O O O O O O O O Si O Si O Si O O O O O Si O O O O O Hf O Hf Hf Hf Hf O O O O Hf O O Hf O O Hf O O Hf O O Hf O O O Hf O O O O Hf O Hf Hf O O O Hf O Hf O Hf O Hf O O Hf O O O O O O O O O O Hf Hf O Hf O Hf O O Hf O Nb O O Ga O O O O Nb O O O O Nb Ga O Nb O O O Nb O O Nb O O", "tags": "00010110010111000001011011011100011010101001101101001010110000110101000111112111221121212222221222112111212122122211121211122221211211212212211211111111111111111111111111", "positions_angstrom": [[5.747, 2.725, 7.427], [1.735, 3.892, 5.458], [0.318, 4.396, 7.605], [6.488, 2.827, 8.86], [6.294, 5.914, 7.287], [4.92, 4.771, 12.622], [1.716, 4.077, 9.92], [0.259, 4.372, 5.977], [9.318, 0.576, 5.197], [8.016, 9.205, 10.164], [5.131, 6.697, 5.191], [2.347, 1.977, 12.927], [0.708, 5.032, 9.012], [7.773, 1.797, 11.995], [8.843, 1.992, 5.857], [10.344, 5.91, 5.574], [7.461, 5.685, 8.389], [9.013, 8.357, 5.836], [1.593, 8.544, 7.561], [5.927, 9.566, 12.635], [6.5, 4.325, 5.236], [2.416, 9.088, 16.039], [3.359, 1.465, 11.83], [5.953, 2.95, 5.838], [1.562, 7.904, 9.078], [7.131, 6.649, 9.694], [3.918, 0.04, 8.423], [9.92, 5.364, 9.915], [9.357, 4.053, 14.59], [6.78, 8.129, 10.261], [9.634, 3.344, 5.367], [9.035, 6.769, 6.038], [1.346, 0.962, 8.229], [2.144, 4.663, 11.352], [5.598, 8.844, 9.465], [6.416, 5.857, 5.658], [0.371, 8.114, 10.149], [2.049, 9.017, 6.078], [7.303, 1.456, 9.289], [10.226, 0.905, 8.26], [8.817, 6.739, 12.296], [4.352, 7.884, 7.53], [3.193, 3.701, 6.186], [1.655, 6.321, 8.752], [7.646, 6.179, 13.219], [0.735, 9.336, 5.221], [2.975, 8.436, 9.711], [6.232, 5.7, 12.53], [9.304, 1.963, 7.426], [4.177, 8.945, 8.75], [8.743, 6.346, 7.611], [9.842, 10.011, 7.533], [1.343, 5.923, 11.943], [4.4, 3.028, 5.273], [6.353, 8.2, 11.851], [3.531, 5.275, 6.667], [5.385, 2.979, 10.009], [3.766, 4.931, 11.495], [7.236, 1.981, 5.522], [2.794, 10.474, 6.186], [9.833, 9.723, 5.933], [7.792, 6.409, 5.083], [10.536, -0.194, 13.498], [1.284, 0.821, 13.305], [3.943, 6.858, 6.294], [9.866, 0.99, 9.827], [7.516, 4.09, 8.706], [8.071, 4.862, 14.081], [2.828, 7.73, 5.48], [3.059, 2.506, 7.308], [2.815, 0.906, 7.538], [5.911, 0.234, 11.496], [7.972, 4.436, 18.63], [1.173, 7.296, 17.544], [5.823, -0.286, 19.567], [0.806, 9.846, 17.859], [0.586, 5.033, 23.061], [6.956, 2.133, 14.749], [5.057, 2.874, 14.846], [0.512, 0.673, 19.404], [2.337, 7.698, 21.956], [7.585, 5.034, 23.061], [1.749, 3.49, 12.506], [9.352, -0.375, 19.693], [7.587, 6.286, 21.478], [0.503, 2.065, 17.801], [9.335, 7.697, 21.959], [2.278, 7.566, 19.827], [7.584, 3.562, 21.674], [5.832, 2.446, 21.963], [0.585, 8.812, 21.674], [9.334, 3.886, 23.488], [7.587, -0.218, 23.067], [7.583, 1.035, 21.486], [7.044, 10.016, 13.762], [0.586, -0.219, 23.068], [5.84, 9.134, 23.489], [2.335, 3.884, 23.491], [2.136, 4.592, 14.469], [7.669, 2.015, 17.837], [7.588, 8.815, 21.67], [5.89, 7.518, 19.807], [6.065, 3.384, 18.145], [5.857, 2.183, 19.855], [5.83, 1.078, 23.44], [5.636, 3.946, 16.371], [2.334, 6.326, 23.429], [0.68, 6.29, 19.23], [5.835, 6.329, 23.431], [4.084, 5.034, 23.059], [4.1, 0.99, 19.385], [4.082, 3.56, 21.671], [9.333, 9.133, 23.492], [9.337, 1.076, 23.44], [5.713, 8.818, 18.12], [9.336, 6.998, 19.688], [4.221, 9.78, 15.298], [2.333, 1.074, 23.442], [7.505, 6.245, 19.283], [5.833, 3.888, 23.485], [2.119, 3.399, 18.109], [2.511, 5.043, 19.219], [4.188, 4.894, 14.087], [2.333, 2.443, 21.966], [0.585, 6.285, 21.476], [4.086, 6.286, 21.476], [2.338, 9.132, 23.487], [4.693, 1.078, 15.577], [9.338, 6.327, 23.433], [9.355, 2.175, 19.792], [2.249, 2.147, 19.845], [0.585, 1.034, 21.484], [5.619, 5.064, 19.157], [0.67, 8.836, 13.878], [9.333, 2.446, 21.965], [4.065, 6.253, 19.4], [4.082, 1.035, 21.484], [5.838, 7.698, 21.957], [2.328, 4.151, 16.354], [4.088, -0.219, 23.067], [4.09, 8.814, 21.673], [7.223, 7.166, 17.481], [7.694, 0.581, 19.332], [0.585, 3.561, 21.674], [9.33, 3.142, 17.95], [4.014, 7.551, 17.923], [9.532, 2.65, 13.848], [5.067, 1.873, 11.374], [4.511, 9.406, 13.416], [9.154, 3.676, 16.201], [4.008, 10.082, 17.782], [7.366, 7.264, 14.486], [7.752, 8.305, 15.982], [7.503, 9.712, 17.587], [9.542, 0.166, 14.763], [0.159, 4.514, 18.5], [2.966, 2.549, 14.336], [8.18, 1.233, 13.759], [10.268, 6.67, 11.154], [2.424, -0.357, 19.718], [2.358, 8.931, 18.198], [5.372, 3.179, 12.769], [9.556, 7.939, 15.961], [2.108, 6.633, 14.867], [1.02, 7.887, 15.48], [5.712, 8.76, 16.036], [4.046, 2.564, 18.096], [8.255, 0.517, 10.627], [0.178, 4.938, 14.561], [9.471, -0.05, 12.293]]}, "run_times": ["melt and quench of 2 cells with the learned potential PET-MAD, 64 runs (170 atoms): 2,083 to 6,668 s each on 4 vCPUs (AMD EPYC, Intel Xeon).", "r²SCAN relaxation, 128 runs (170 atoms): 102 to 1,479 s each on 16 vCPUs (AMD EPYC, Intel Xeon).", "HSE06 single point, 4 runs (170 atoms): 487 to 857 s each on 16 vCPUs (AMD EPYC, Intel Xeon)."]}